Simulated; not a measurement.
{"formula": "Sb2Te2Se", "space_group": "R-3m", "property": "one free layer's structure and bands, and the energy to peel it off the crystal", "method": {"name": "r²SCAN+rVV10, with HSE06 for the gap that is marked so", "program": "dft", "known_error": "In our tests its exfoliation energies lay within the wide scatter of measurements for three crystals and 35% under the one measurement for a fourth, the gaps of 11 monolayers were on average a fifth narrower than tunnelling spectra give on a substrate (which itself narrows them), and the ionisation energies of three dichalcogenides were within 0.15 eV of the usual values on a substrate, so that with the narrow gaps their affinities came out 0.4 to 0.6 eV too large, while wide-gap BN's ionisation energy was 1.5 eV too small. Those tests were all without HSE06."}, "notes": ["The layer's other figures leave out spin–orbit coupling.", "The shortest contact between the crystal's layers is Te–Te.", "The layer was relaxed with about 14 Å of vacuum between its images, keeping its symmetry, and wasn't tested for distortions or unstable vibrations. Its cell is converged to about 0.3% by its stress, with any steps made between relaxations in fixed cells.", "The space group and the ground state are the bulk crystal's, as are the sizes of the errors in the later notes, though their warnings about the method hold for the layer too.", "The remaining notes are on the crystal's structure and ground state.", "The ground state's two gaps alone don't show whether spin–orbit coupling has inverted the bands.", "Without spin–orbit coupling, a narrow gap in r²SCAN+rVV10 of a compound of Sb, Te, Hg or Tl can be too wide as well as too narrow.", "With spin–orbit coupling a gap in r²SCAN+rVV10 is usually too narrow, unless the bands are inverted, so it needn't be nearer the real one than the gap without."], "caution": "Some of these results are doubtful; see the notes after them.", "values": {"exfoliation_energy_meV_per_Å2": 19.6, "exfoliation_energy_meV_per_atom": 60, "layer_band_gap_eV": 0.84, "layer_gap_is_direct": false, "layer_least_direct_gap_eV": 1.05, "layer_valence_top_at": "a point 0.1 of the way from Γ to K", "layer_conduction_bottom_at": "Γ", "layer_band_gap_hse06_eV": 1.02, "layer_band_gap_with_spin_orbit_eV": 0.59, "layer_ionisation_energy_eV": 5.08, "layer_electron_affinity_eV": 4.24, "layer_magnetic_order": "none", "layer_thickness_between_outermost_nuclei_Å": 7.06, "layer_strain_when_freed_percent": -0.3, "layer_spacing_in_the_crystal_Å": 10.17, "shortest_contact_between_layers_Å": 3.96}, "structure": {"free_layer": {"layer_group_in_its_standard_setting": "p-3m1", "cell": {"a": 4.185, "b": 4.185, "gamma": 120.0}, "columns": ["element", "x", "y", "height_Å"], "atoms": [["Sb", 0.6667, 0.3333, -1.796], ["Sb", 0.3333, 0.6667, 1.796], ["Te", 0.3333, 0.6667, -3.528], ["Te", 0.6667, 0.3333, 3.528], ["Se", 0.0, 0.0, 0.0]], "relaxed_in": "r²SCAN+rVV10"}, "bulk_crystal": {"cell": {"a": 4.199, "c": 30.501}, "sites": [["Sb", "6c", 0, 0, 0.3919], ["Te", "6c", 0, 0, 0.218], ["Se", "3a", 0, 0, 0]], "relaxed_in": "r²SCAN+rVV10", "starting_structure": "a measured one from the Crystallography Open Database"}}, "ground_state": {"method": "r²SCAN+rVV10", "program": "dft", "energy_above_hull_meV_per_atom": 0, "magnetic_order": "none"}, "notes_on_the_results": {"notes": ["Where the edges lie is less sure than the gap, since other valleys may come close.", "In HSE06, by the DFT code, at the same positions and without spin–orbit coupling, the layer's gap is 1.02 eV, indirect by 0.21 eV. The crystal's gap in HSE06 is 0.35 eV.", "In the DFT code's r²SCAN+rVV10, the layer's gap is 0.59 eV with spin–orbit coupling and 0.84 eV without.", "The remaining notes are on the crystal's structure and ground state.", "Learned potentials relaxed some other structures of this formula and put them higher, and DFT didn't calculate them, so one may still be lower."]}, "run_times": {"this_property": ["r²SCAN+rVV10 single point, 8 runs (5 atoms): from 7 s (64 k-points, cell with vacuum) to 33 s (256 k-points) on 4 vCPUs, summing to 2.0 min.", "r²SCAN+rVV10 relaxation in a fixed cell, 3 runs (5 atoms, 64 k-points, cell with vacuum): from 30 s (3 steps) to 58 s (5 steps) on 4 vCPUs (AMD EPYC), summing to 2.0 min.", "r²SCAN+rVV10 single point with band energies, 6 runs (5 atoms, 64 k-points, cell with vacuum): from 13 s (bands at 33 k-points) to 31 s (bands at 72 k-points) on 4 vCPUs, summing to 2.0 min.", "HSE06 single point with band energies, 5 runs (5 atoms): from 28 s (100 k-points, bands at 3 k-points) to 3.4 min (98 k-points, bands at 6 k-points, cell with vacuum) on 16 vCPUs, summing to 6.0 min.", "r²SCAN+rVV10+SOC single point with band energies, 2 runs (5 atoms, 36 k-points, cell with vacuum): 12 s (bands at 11 k-points) and 36 s (with a search for the band edges) on 16 vCPUs (AMD EPYC).", "Together these used 2.2 vCPU-hours."]}}